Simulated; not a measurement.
{"series": "surface segregation, as the crystal changes (dopant: B; its sublattice: cation sites; face: (0001)-2×2 with metal adatoms; cover: none)", "what_changes": "the crystal", "about": "These values are gathered from the members' own records, and the series may have further members that aren't given here. A pair of members is compared in the methods that have both. The methods disagree on it if two put it in opposite orders, each by more than any stated margin, and it's otherwise too close to tell if one is within that margin. Signs are counted likewise. A percentage is null where the mean size is within the margin. Agreement between methods doesn't show that they're right.", "quantities": [{"quantity": "the segregation energy from a deep layer to the lowest site in the outermost layer of the atoms that it replaces, with any cover left in place, in eV", "methods_and_checks": ["Plane-wave PAW DFT on slabs in the DFT code, with no zero-point terms. The structures were relaxed with r²SCAN+rVV10, and any other method is a single point on those. This sort of step missed our check against measurements. Against 6 measured segregation enthalpies on Si(001) and Ge(001), r²SCAN+rVV10 was off by 0.29 eV on average (53% of their mean size), and too low in 4. On the same structures the error was 0.30 eV (53%) in HSE06-D3(BJ), 0.26 eV (47%) in rev-vdW-DF2, 0.28 eV (51%) in RPBE. Of 9 differences over 0.3 eV between those cases, r²SCAN+rVV10 had the right sign in 8, and was off by 0.39 eV (72%) on average. The references are all one laboratory's, from growth that may not have reached equilibrium, and no compound was checked. RPBE has no dispersion term, so can put a state that dispersion binds, as it does a large adsorbed molecule, far too high. The methods' agreement is therefore also counted without it. "], "members": [{"member": "AlN", "r²SCAN+rVV10": -1.73, "HSE06-D3(BJ)": -1.69, "rev-vdW-DF2": -1.25, "RPBE": -1.21, "ωB97M-V": -1.8}, {"member": "GaN", "r²SCAN+rVV10": 0.94, "HSE06-D3(BJ)": 0.89, "rev-vdW-DF2": 1.48, "RPBE": 1.46, "ωB97M-V": 0.95}, {"member": "InN", "note": "Its own record lists a doubt.", "r²SCAN+rVV10": 0.32, "HSE06-D3(BJ)": 0.26, "rev-vdW-DF2": 0.72, "RPBE": 0.71}], "agreement": {"margin": 0.03, "all methods but RPBE": {"on_each_member's_sign": {"agree": 3, "disagree": 0}, "on_each_pair's_order": {"agree": 3, "disagree": 0}}, "all methods": {"on_each_member's_sign": {"agree": 3, "disagree": 0}, "on_each_pair's_order": {"agree": 3, "disagree": 0}}, "HSE06-D3(BJ) against r²SCAN+rVV10": {"on_each_member's_sign": {"agree": 3, "disagree": 0}, "on_each_pair's_order": {"agree": 3, "disagree": 0}, "mean_difference": -0.0233, "mean_absolute_difference_as_percent_of_the_mean_size": 5.0, "mean_absolute_difference_in_changes_between_members_as_percent_of_their_mean_size": 3.7}, "rev-vdW-DF2 against r²SCAN+rVV10": {"on_each_member's_sign": {"agree": 3, "disagree": 0}, "on_each_pair's_order": {"agree": 3, "disagree": 0}, "mean_difference": 0.473, "mean_absolute_difference_as_percent_of_the_mean_size": 47.5, "mean_absolute_difference_in_changes_between_members_as_percent_of_their_mean_size": 5.2}, "ωB97M-V against r²SCAN+rVV10": {"on_each_member's_sign": {"agree": 2, "disagree": 0}, "on_each_pair's_order": {"agree": 1, "disagree": 0}, "mean_difference": -0.03, "mean_absolute_difference_as_percent_of_the_mean_size": 3.0, "mean_absolute_difference_in_changes_between_members_as_percent_of_their_mean_size": 3.0}, "RPBE against r²SCAN+rVV10": {"on_each_member's_sign": {"agree": 3, "disagree": 0}, "on_each_pair's_order": {"agree": 3, "disagree": 0}, "mean_difference": 0.477, "mean_absolute_difference_as_percent_of_the_mean_size": 47.8, "mean_absolute_difference_in_changes_between_members_as_percent_of_their_mean_size": 4.9}}}, {"quantity": "the segregation energy from a deep layer to the lowest site in the second outermost layer of the atoms that it replaces, with any cover left in place, in eV", "methods_and_checks": ["Plane-wave PAW DFT on slabs in the DFT code, with no zero-point terms. The structures were relaxed with r²SCAN+rVV10, and any other method is a single point on those. This sort of step missed our check against measurements. Against 6 measured segregation enthalpies on Si(001) and Ge(001), r²SCAN+rVV10 was off by 0.29 eV on average (53% of their mean size), and too low in 4. On the same structures the error was 0.30 eV (53%) in HSE06-D3(BJ), 0.26 eV (47%) in rev-vdW-DF2, 0.28 eV (51%) in RPBE. Of 9 differences over 0.3 eV between those cases, r²SCAN+rVV10 had the right sign in 8, and was off by 0.39 eV (72%) on average. The references are all one laboratory's, from growth that may not have reached equilibrium, and no compound was checked. RPBE has no dispersion term, so can put a state that dispersion binds, as it does a large adsorbed molecule, far too high. The methods' agreement is therefore also counted without it. "], "members": [{"member": "AlN", "r²SCAN+rVV10": -0.84, "HSE06-D3(BJ)": -0.83, "rev-vdW-DF2": -0.86, "RPBE": -0.96, "ωB97M-V": -0.84}, {"member": "GaN", "r²SCAN+rVV10": -0.8, "HSE06-D3(BJ)": -0.8, "rev-vdW-DF2": -0.83, "RPBE": -0.94}, {"member": "InN", "note": "Its own record lists a doubt.", "r²SCAN+rVV10": -1.47, "HSE06-D3(BJ)": -1.62, "rev-vdW-DF2": -1.49, "RPBE": -1.73}], "agreement": {"margin": 0.03, "all methods but RPBE": {"on_each_member's_sign": {"agree": 3, "disagree": 0}, "on_each_pair's_order": {"agree": 2, "disagree": 0, "too_close_to_tell": 1}}, "all methods": {"on_each_member's_sign": {"agree": 3, "disagree": 0}, "on_each_pair's_order": {"agree": 2, "disagree": 0, "too_close_to_tell": 1}}, "HSE06-D3(BJ) against r²SCAN+rVV10": {"on_each_member's_sign": {"agree": 3, "disagree": 0}, "on_each_pair's_order": {"agree": 2, "disagree": 0, "too_close_to_tell": 1}, "mean_difference": -0.0467, "mean_absolute_difference_as_percent_of_the_mean_size": 5.1, "mean_absolute_difference_in_changes_between_members_as_percent_of_their_mean_size": 23.9}, "rev-vdW-DF2 against r²SCAN+rVV10": {"on_each_member's_sign": {"agree": 3, "disagree": 0}, "on_each_pair's_order": {"agree": 2, "disagree": 0, "too_close_to_tell": 1}, "mean_difference": -0.0233, "mean_absolute_difference_as_percent_of_the_mean_size": 2.3, "mean_absolute_difference_in_changes_between_members_as_percent_of_their_mean_size": 1.5}, "RPBE against r²SCAN+rVV10": {"on_each_member's_sign": {"agree": 3, "disagree": 0}, "on_each_pair's_order": {"agree": 2, "disagree": 0, "too_close_to_tell": 1}, "mean_difference": -0.173, "mean_absolute_difference_as_percent_of_the_mean_size": 16.7, "mean_absolute_difference_in_changes_between_members_as_percent_of_their_mean_size": 20.9}}}]}